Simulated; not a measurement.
{"material": "amorphous Mo₄₄B₄₀Ti₁₀W₆", "nominal_atomic_percent": {"B": 40.0, "Mo": 44.0, "Ti": 10.0, "W": 6.0}, "how_its_cells_were_made": "The learned potential PET-MAD-S 1.6 cooled 6 melts of about 100 atoms (starting temperature 3700 to 4200 K) at 100 to 120 K/ps, with its pressure corrected to DFT's, to 45% of their starting temperature, and then to 300 K in a few ps. VASP, in r²SCAN at one k-point, without spin, then relaxed each glass's atoms and volume at 0 K. So fast a quench leaves more disorder than a real glass has, and the composition may really crystallise or unmix.", "cell": "Number 1 of 6. One cell's values scatter about the glass's.", "atoms_in_the_cell": {"B": 40, "Mo": 44, "Ti": 10, "W": 6}, "structure": {"method": "A learned potential's quench, relaxed in r²SCAN by VASP.", "cubic_cell_side_angstrom": 10.621, "positions_angstrom": {"B": [[0.78, 0.95, 0.72], [7.14, 8.98, 8.23], [0.15, 0.7, 7.16], [4.55, 3.22, 5.05], [4.02, 0.4, 3.1], [6.25, 3.31, 4.62], [1.66, 1.01, 6.22], [9.87, 3.85, 3.71], [8.21, 1.9, 9.79], [7.7, 10.29, 4.69], [5.35, 0.56, 2.08], [2.82, 4.11, 8.73], [0.15, 9.78, 8.07], [3.17, 6.46, 5.39], [4.71, 0.63, 7.79], [2.92, 8.31, 5.08], [6.01, 7.21, 3.26], [10.61, 4.99, 5.02], [2.56, 3.29, 2.31], [9.65, 6.43, 5.64], [3.66, 4.9, 2.47], [5.47, 7.97, 1.76], [6.41, 5.94, 6.17], [3.29, 6.1, 1.05], [0.35, 4.93, 0.01], [9.82, 8.14, 5.63], [0.84, 4.48, 8.95], [3.33, 7.83, 10.0], [0.59, 0.68, 4.57], [4.67, 0.37, 9.63], [8.95, 6.44, 8.87], [10.31, 7.97, 2.38], [7.28, 5.97, 3.18], [7.59, 1.0, 5.95], [5.0, 7.7, 0.1], [8.24, 0.29, 0.02], [8.24, 5.56, 10.19], [5.75, 6.68, 7.67], [1.67, 10.14, 1.04], [7.01, 2.73, 8.88]], "Mo": [[1.39, 5.22, 1.98], [1.05, 2.56, 8.03], [7.64, 0.25, 2.4], [7.45, 3.64, 2.84], [1.07, 7.06, 4.55], [5.53, 5.81, 1.54], [10.12, 9.85, 1.23], [2.48, 0.17, 8.43], [3.84, 9.42, 1.03], [4.88, 8.91, 8.59], [2.84, 7.66, 7.36], [1.77, 7.87, 1.44], [8.04, 4.67, 5.33], [0.62, 2.07, 2.77], [6.1, 2.49, 6.73], [8.89, 9.96, 6.75], [9.84, 4.9, 7.34], [9.52, 6.14, 3.37], [6.37, 9.62, 0.38], [1.05, 9.48, 6.03], [3.66, 3.99, 0.39], [3.31, 2.45, 6.79], [6.93, 7.16, 9.7], [6.88, 0.51, 8.64], [5.05, 7.66, 5.73], [8.97, 1.63, 4.31], [3.15, 1.3, 1.14], [1.77, 5.18, 6.92], [3.64, 10.26, 6.01], [9.36, 3.77, 9.55], [1.27, 8.9, 9.73], [8.0, 7.27, 7.07], [9.76, 9.58, 3.91], [1.2, 2.98, 0.11], [1.9, 6.15, 9.82], [3.57, 7.1, 3.14], [7.07, 4.77, 8.05], [7.7, 7.9, 4.63], [2.71, 1.76, 4.23], [4.51, 5.95, 9.41], [8.95, 8.98, 9.45], [7.89, 7.85, 1.89], [8.8, 2.25, 7.32], [5.87, 1.19, 4.34]], "Ti": [[6.69, 4.1, 0.11], [5.48, 9.37, 3.52], [0.06, 7.49, 7.66], [0.34, 2.85, 5.58], [6.16, 9.91, 6.34], [9.22, 1.96, 1.18], [9.32, 4.6, 1.43], [2.04, 9.84, 3.33], [4.84, 2.9, 2.69], [4.4, 4.96, 6.87]], "W": [[6.24, 1.65, 0.41], [5.3, 5.27, 4.26], [4.66, 2.62, 9.07], [9.94, 6.93, 0.28], [10.12, 0.83, 9.37], [2.64, 4.43, 4.43]]}}, "density": {"method": "The volume that VASP's r²SCAN gave after the learned potential's quench.", "known_error": "Against 31 measured amorphous metals it was 3% high on average, and its root-mean-square error in a change was 9%.", "g_per_cm3": 8.64}, "resistivity": {"method": "Calculated by the Kubo–Greenwood formula, in r²SCAN without spin, by our plane-wave PAW DFT code, at 500 eV on a shifted 3×3×3 mesh. The formula's delta function is broadened to a half-width of 0.1 eV at 1/e of its height. The conductivity is averaged over the axes. The structure is VASP's relaxed one, with no thermal motion, so the temperature enters only by the Fermi function. Spin–orbit coupling, localisation beyond the cell, and a real sample's impurities, voids and surfaces are left out.", "known_error": "It narrowly missed our bar on 93 measured amorphous metals with under 40% of Mn, Fe and Co. It was about 10% low on average, and the root-mean-square error of the logarithm was 26% (32% among films), against 53% for one constant. By a split made afterwards, the 71 that are based on transition metals give 21% against 28%, with 83% of clearly different pairs in the right order, where our bar is 85%. All ten that measure over 300 µΩ cm came out at 0.4 to 0.7 of that. Only one of the 93 held nitrogen, and none was a boride or phosphide of an early transition metal.", "cautions": ["Some of these results are doubtful; see the notes after them."], "at_300_k_microohm_cm": 159.0, "at_other_broadenings_microohm_cm": {"0.05 eV": 168.0, "0.2 eV": 161.0, "0.4 eV": 156.0}, "notes_on_the_results": {"cautions": ["In this cell, the program found no broadening at which the conductivity is level at 300 K.", "Among the checked alloys that were calculated at 100 to 200 µΩ cm, one constant did as well as this method (22%), so a small difference from another such alloy may not be real."]}}, "density_of_states": {"method": "Our sums over the same levels, in r²SCAN without spin, by our plane-wave PAW DFT code, each broadened by exp(−x²/s²) with s = 0.15 eV, and counting both spins.", "known_error": "It wasn't checked against measurements. A measured Sommerfeld coefficient is larger than the bare one, by the electrons' coupling to vibrations and spins.", "at_the_fermi_level_per_ev_and_atom": 0.46}, "run_times": ["r²SCAN ground state and Kubo–Greenwood sums in our DFT code (100 atoms): 117 s on 16 vCPUs (AMD EPYC)."]}